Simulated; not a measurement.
{"formula": "Mg4PdBi", "space_group": "C2/c", "property": "plasma frequency and Fermi velocity", "method": {"name": "r²SCAN", "program": "The DFT code and BoltzTraP2 26.3.1", "known_error": "In our tests on 28 metals, its plasma frequencies missed the measured ones by 13% in the median and were mostly too high, most of all in the magnets Fe and FeSn, at 1.7 and 2.6 times the measured."}, "notes": ["BoltzTraP2 interpolated the bands from 1611 irreducible k-points. The sums over the Fermi surface are at 300 K, without spin–orbit coupling. The plasma frequency is Drude's, unscreened. All electrons are taken to have one mean free path λ, which isn't calculated. Correlations that make electrons heavier are left out."], "values": {"plasma_frequency_eV": 3.47, "rms_fermi_velocity_1e5_m_per_s": 5.73, "resistivity_times_mean_free_path_1e-16_ohm_m2": 25.6, "lowest_plasma_frequency_eV": 2.85, "highest_plasma_frequency_eV": 4.19, "resistivity_times_mean_free_path_along_best_axis_1e-16_ohm_m2": 20.0, "resistivity_times_mean_free_path_along_worst_axis_1e-16_ohm_m2": 32.4}, "structure": {"cell": {"a": 8.089, "b": 12.712, "c": 5.605, "beta": 107.38}, "sites": [["Mg", "8f", 0.1046, 0.1666, 0.0477], ["Mg", "8f", 0.2227, 0.4251, 0.376], ["Pd", "4e", 0, 0.0022, 0.25], ["Bi", "4e", 0, 0.6344, 0.25]], "relaxed_in": "r²SCAN", "starting_structure": "a calculated one from the Alexandria database"}, "ground_state": {"method": "r²SCAN", "program": "dft", "energy_above_hull_meV_per_atom": 68, "magnetic_order": "none"}, "notes_on_the_results": {"notes": ["The plasma frequency is 4.19 eV at 17° from the normal to the bc plane, 3.23 at 17° from c and 2.85 along b, with a root mean square of 3.47. On their own k-mesh, these sums have 0.32 states per eV and atom at the Fermi level.", "The resistivity times λ is 20.0 × 10⁻¹⁶ Ω m² at 18° from the normal to the bc plane, 27.6 at 18° from c and 32.4 along b, with a harmonic mean of 25.6."]}, "run_times": {"this_property": ["r²SCAN single point with band energies, 7 runs (12 atoms, 200 k-points): from 10 s (bands at 84 k-points) to 74 s (bands at 1,611 k-points) on 16 vCPUs (AMD EPYC), summing to 3.3 min.", "BoltzTraP2, band interpolation and Boltzmann transport, 4 runs (12 atoms, 4 bands): from 4 s (84 irreducible k-points) to 12 s (1,611 irreducible k-points) on 4 vCPUs (Intel Xeon), summing to 27 s.", "Together these used 54 vCPU-minutes."]}}